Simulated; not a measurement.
{"series": "Mg on Si in SiGe", "what_changes": "the dopant's concentration, and with it the shape of its ordered array", "about": "These values are gathered from the members' own records, and the series may have further members that aren't given here. A pair of members is compared in the methods that have both. The methods disagree on it if two put it in opposite orders, each by more than any stated margin, and it's otherwise too close to tell if one is within that margin. Signs are counted likewise. A percentage is null where the mean size is within the margin. Agreement between methods doesn't show that they're right.", "quantities": [{"quantity": "free electrons for each dopant, with holes negative", "methods_and_checks": ["Plane-wave PAW calculations in VASP 6.6.1 (our patched build) of ordered supercells with the undoped lattice, on r²SCAN's structures (with rVV10 in a layered host), with no spin–orbit coupling. Our own script unfolds their bands onto the host's."], "members": [{"member": "1.56% of the Si sites (3.7×10²⁰ cm⁻³)", "note": "In LAK it has a moment. In r²SCAN, TASK and LAK its carriers are neither clearly free nor clearly bound. In r²SCAN, TASK and LAK a band edge isn't well defined."}, {"member": "3.12% of the Si sites (7.3×10²⁰ cm⁻³)", "note": "In HSE06 and LAK it has a moment. In HSE06 and LAK its carriers are neither clearly free nor clearly bound. In HSE06 and LAK a band edge isn't well defined.", "r²SCAN": -2.0, "TASK": -2.0}, {"member": "6.25% of the Si sites (1.5×10²¹ cm⁻³)", "note": "In HSE06 it has a moment. In HSE06 its carriers are neither clearly free nor clearly bound. In HSE06 a band edge isn't well defined.", "r²SCAN": -2.0, "TASK": -2.0, "LAK": -2.0}], "agreement": {"margin": 0.15, "all methods": {"on_each_member's_sign": {"agree": 2, "disagree": 0}, "on_each_pair's_order": {"agree": 0, "disagree": 0, "too_close_to_tell": 1}}, "TASK against r²SCAN": {"on_each_member's_sign": {"agree": 2, "disagree": 0}, "on_each_pair's_order": {"agree": 0, "disagree": 0, "too_close_to_tell": 1}, "mean_difference": 0.0, "mean_absolute_difference_as_percent_of_the_mean_size": 0.0, "mean_absolute_difference_in_changes_between_members_as_percent_of_their_mean_size": null}}}, {"quantity": "the change in the gap between the host's band edges, at the undoped lattice, in eV", "methods_and_checks": ["Plane-wave PAW calculations in VASP 6.6.1 (our patched build) of ordered supercells with the undoped lattice, on r²SCAN's structures (with rVV10 in a layered host), with no spin–orbit coupling. Our own script unfolds their bands onto the host's. None of these functionals has the carriers' dynamical screening, which narrows a real doped crystal's gap, and only the hybrid has part of their exchange. The gap's narrowing by carriers missed our check: for Si in β-Ga₂O₃ and Zn in GaAs, HSE06 gave only about 12% of that inferred from measurements, and the meta-GGAs about 5%. For 11 isovalent dopants in tetrahedral hosts and In₂O₃, HSE06's change of gap, with the lattice free, always had the measured sign, and a median error of 0.02 eV, or 18% (15 to 34% in the meta-GGAs). It missed our check on the differences between one host's dopants. The array's shape matters. For 147 dopants in two shapes of cell, scaled to one concentration, r²SCAN's change of gap differed by a median of 0.012 eV (28% of it), and for one in ten by over 0.04 eV, or more than its own size. The edges are the host's own, at Γ and at 0.83 of the way from Γ to X, and each is the mean of any states that the dopant splits, at one k-point of the cell. Its own states, a split-off one or another valley may lie further into the gap."], "members": [{"member": "1.56% of the Si sites (3.7×10²⁰ cm⁻³)", "note": "In LAK it has a moment. In r²SCAN, TASK and LAK its carriers are neither clearly free nor clearly bound. In r²SCAN, TASK and LAK a band edge isn't well defined."}, {"member": "3.12% of the Si sites (7.3×10²⁰ cm⁻³)", "note": "In HSE06 and LAK it has a moment. In HSE06 and LAK its carriers are neither clearly free nor clearly bound. In HSE06 and LAK a band edge isn't well defined.", "r²SCAN": -0.202, "TASK": -0.207}, {"member": "6.25% of the Si sites (1.5×10²¹ cm⁻³)", "note": "In HSE06 it has a moment. In HSE06 its carriers are neither clearly free nor clearly bound. In HSE06 a band edge isn't well defined.", "r²SCAN": -0.258, "TASK": -0.27, "LAK": -0.305}], "agreement": {"margin": 0.01, "all methods": {"on_each_member's_sign": {"agree": 2, "disagree": 0}, "on_each_pair's_order": {"agree": 1, "disagree": 0}}, "TASK against r²SCAN": {"on_each_member's_sign": {"agree": 2, "disagree": 0}, "on_each_pair's_order": {"agree": 1, "disagree": 0}, "mean_difference": -0.0085, "mean_absolute_difference_as_percent_of_the_mean_size": 3.7, "mean_absolute_difference_in_changes_between_members_as_percent_of_their_mean_size": 12.5}}}, {"quantity": "the change in the gap once the lattice is free, in eV", "methods_and_checks": ["Plane-wave PAW calculations in VASP 6.6.1 (our patched build) of ordered supercells with the undoped lattice, on r²SCAN's structures (with rVV10 in a layered host), with no spin–orbit coupling. Our own script unfolds their bands onto the host's. None of these functionals has the carriers' dynamical screening, which narrows a real doped crystal's gap, and only the hybrid has part of their exchange. The gap's narrowing by carriers missed our check: for Si in β-Ga₂O₃ and Zn in GaAs, HSE06 gave only about 12% of that inferred from measurements, and the meta-GGAs about 5%. For 11 isovalent dopants in tetrahedral hosts and In₂O₃, HSE06's change of gap, with the lattice free, always had the measured sign, and a median error of 0.02 eV, or 18% (15 to 34% in the meta-GGAs). It missed our check on the differences between one host's dopants. The array's shape matters. For 147 dopants in two shapes of cell, scaled to one concentration, r²SCAN's change of gap differed by a median of 0.012 eV (28% of it), and for one in ten by over 0.04 eV, or more than its own size. The edges are the host's own, at Γ and at 0.83 of the way from Γ to X, and each is the mean of any states that the dopant splits, at one k-point of the cell. Its own states, a split-off one or another valley may lie further into the gap. To that is added the undoped host's change of gap, in r²SCAN, under the strain that would free the doped cell."], "members": [{"member": "1.56% of the Si sites (3.7×10²⁰ cm⁻³)", "note": "In LAK it has a moment. In r²SCAN, TASK and LAK its carriers are neither clearly free nor clearly bound. In r²SCAN, TASK and LAK a band edge isn't well defined."}, {"member": "3.12% of the Si sites (7.3×10²⁰ cm⁻³)", "note": "In HSE06 and LAK it has a moment. In HSE06 and LAK its carriers are neither clearly free nor clearly bound. In HSE06 and LAK a band edge isn't well defined.", "r²SCAN": -0.19, "TASK": -0.196}, {"member": "6.25% of the Si sites (1.5×10²¹ cm⁻³)", "note": "In HSE06 it has a moment. In HSE06 its carriers are neither clearly free nor clearly bound. In HSE06 a band edge isn't well defined.", "r²SCAN": -0.235, "TASK": -0.248, "LAK": -0.282}], "agreement": {"margin": 0.01, "all methods": {"on_each_member's_sign": {"agree": 2, "disagree": 0}, "on_each_pair's_order": {"agree": 1, "disagree": 0}}, "TASK against r²SCAN": {"on_each_member's_sign": {"agree": 2, "disagree": 0}, "on_each_pair's_order": {"agree": 1, "disagree": 0}, "mean_difference": -0.0095, "mean_absolute_difference_as_percent_of_the_mean_size": 4.5, "mean_absolute_difference_in_changes_between_members_as_percent_of_their_mean_size": 15.6}}}, {"quantity": "the lattice's mean linear strain over the dopants' density, in Å³", "methods_and_checks": ["r²SCAN in VASP 6.6.1 (our patched build): the stress of an ordered supercell, relaxed at the undoped lattice, over the host's stiffness. Against measured lattices, for 17 dopants in Si, Ge, diamond, GaAs, GaSb and two oxides, the median error in the strain over the dopants' density was 0.25 Å³, or 9%, with every sign right, which passed our check. In those oxides, Nb's in SrTiO₃ was 1% too large, and Sn's in In₂O₃ 37% too small. It has no layered host."], "members": [{"member": "1.56% of the Si sites (3.7×10²⁰ cm⁻³)", "note": "In LAK it has a moment. In r²SCAN, TASK and LAK its carriers are neither clearly free nor clearly bound. In r²SCAN, TASK and LAK a band edge isn't well defined.", "r²SCAN": 3.4}, {"member": "3.12% of the Si sites (7.3×10²⁰ cm⁻³)", "note": "In HSE06 and LAK it has a moment. In HSE06 and LAK its carriers are neither clearly free nor clearly bound. In HSE06 and LAK a band edge isn't well defined.", "r²SCAN": 3.39}, {"member": "6.25% of the Si sites (1.5×10²¹ cm⁻³)", "note": "In HSE06 it has a moment. In HSE06 its carriers are neither clearly free nor clearly bound. In HSE06 a band edge isn't well defined.", "r²SCAN": 3.37}]}]}